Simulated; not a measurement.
{"formula": "Y2In9Sn", "space_group": "P4/mmm", "property": "plasma frequency and Fermi velocity", "method": {"name": "r²SCAN", "program": "The DFT code and BoltzTraP2 26.3.1", "known_error": "In our tests on 28 metals, its plasma frequencies missed the measured ones by 13% in the median and were mostly too high, most of all in the magnets Fe and FeSn, at 1.7 and 2.6 times the measured."}, "notes": ["BoltzTraP2 interpolated the bands from 3045 irreducible k-points. The sums over the Fermi surface are at 300 K, without spin–orbit coupling. The plasma frequency is Drude's, unscreened. All electrons are taken to have one mean free path λ, which isn't calculated. Correlations that make electrons heavier are left out.", "The remaining notes are on the crystal's structure and ground state.", "r²SCAN puts grey tin, the reference for Sn, about 0.1 eV per atom too far below white tin, the metal (against the real difference in Mehl et al., arXiv:2010.07168). So a metal's formation energy can be about 0.1 eV too high for each Sn atom, as our fit to measured intermetallics also finds, with a wide scatter. That changes its energy above the hull only where elemental Sn is a competing phase."], "values": {"plasma_frequency_eV": 5.27, "rms_fermi_velocity_1e5_m_per_s": 7.3, "resistivity_times_mean_free_path_1e-16_ohm_m2": 14.1, "lowest_plasma_frequency_eV": 5.2, "highest_plasma_frequency_eV": 5.3, "resistivity_times_mean_free_path_along_best_axis_1e-16_ohm_m2": 13.9, "resistivity_times_mean_free_path_along_worst_axis_1e-16_ohm_m2": 14.3}, "structure": {"cell": {"a": 4.636, "c": 14.115}, "sites": [["Y", "2g", 0, 0, 0.3392], ["In", "1c", 0.5, 0.5, 0], ["In", "2e", 0, 0.5, 0.5], ["In", "2h", 0.5, 0.5, 0.3364], ["In", "4i", 0, 0.5, 0.1695], ["Sn", "1a", 0, 0, 0]], "relaxed_in": "r²SCAN", "starting_structure": "a calculated one from the Alexandria database"}, "ground_state": {"method": "r²SCAN", "program": "dft", "energy_above_hull_meV_per_atom": 59, "magnetic_order": "none"}, "notes_on_the_results": {"notes": ["The plasma frequency is 5.30 eV in the ab plane and 5.20 along c, with a root mean square of 5.27. On their own k-mesh, these sums have 0.50 states per eV and atom at the Fermi level.", "The resistivity times λ is 14.3 × 10⁻¹⁶ Ω m² in the ab plane and 13.9 along c, with a harmonic mean of 14.1."]}, "run_times": {"this_property": ["r²SCAN single point with band energies (12 atoms, 144 k-points, bands at 40 k-points): 19 s on 4 vCPUs (AMD EPYC).", "r²SCAN single point with band energies, 11 runs (12 atoms, 144 k-points): from 9 s (bands at 84 k-points) to 74 s (bands at 1,523 k-points) on 16 vCPUs, summing to 6.1 min.", "BoltzTraP2, band interpolation and Boltzmann transport, 6 runs (12 atoms, 8 bands): from 7 s (40 irreducible k-points) to 93 s (3,045 irreducible k-points) on 4 vCPUs (AMD EPYC), summing to 2.4 min.", "Together these used 1.8 vCPU-hours."]}}